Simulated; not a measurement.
{"formula": "Cu6WSiS8", "space_group": "P6_3mc", "property": "electric field gradients and quadrupole couplings", "method": {"name": "r²SCAN", "program": "dft", "known_error": "In our tests on 74 crystals, 83 quadrupole couplings of various elements lay typically 10% from the measured ones, and within 25% four times in five, though small ones can be far off."}, "notes": ["The gradients are for atoms at rest. Vzz is the tensor's principal value of largest size. A coupling is the size of eQVzz/h, for the isotope's tabulated quadrupole moment Q (Stone, IAEA, INDC(NDS)-0833, 2021). A site's number counts its element's sites in the structure's order.", "Spin–orbit coupling is left out, which can move the gradients at and beside W. In our tests it moved some heavy elements' by next to nothing, and Bi's in Bi₂Se₃ by over half.", "We haven't compared a gradient at W with measurement, so the known error doesn't cover it.", "The remaining notes are on the crystal's structure and ground state.", "r²SCAN puts Cu's and Ag's filled d levels too high, so such a compound's gap is typically 0.6 to 1.1 eV too narrow, and can close."], "caution": "Some of these results are doubtful; see the notes after them.", "values": {"sites": {"Cu1": {"Vzz_1e21_V_per_m2": 6.34, "asymmetry": 0.92, "Vzz_axis": "at right angles to c", "isotope": "63Cu", "quadrupole_coupling_size_MHz": 33.7, "highest_NQR_line_MHz": 19.1}, "Cu2": {"Vzz_1e21_V_per_m2": -6.19, "asymmetry": 0.92, "Vzz_axis": "at right angles to c", "isotope": "63Cu", "quadrupole_coupling_size_MHz": 32.9, "highest_NQR_line_MHz": 18.6}, "W": {"Vzz_1e21_V_per_m2": 2.5, "asymmetry": 0.0}, "Si": {"Vzz_1e21_V_per_m2": -0.133, "asymmetry": 0.0}, "S1": {"Vzz_1e21_V_per_m2": 10.6, "asymmetry": 0.0, "isotope": "33S", "quadrupole_coupling_size_MHz": 17.8, "highest_NQR_line_MHz": 8.89}, "S2": {"Vzz_1e21_V_per_m2": -0.82, "asymmetry": 0.0, "isotope": "33S", "quadrupole_coupling_size_MHz": 1.38, "highest_NQR_line_MHz": 0.691}, "S3": {"Vzz_1e21_V_per_m2": 9.83, "asymmetry": 0.17, "isotope": "33S", "quadrupole_coupling_size_MHz": 16.5, "highest_NQR_line_MHz": 8.29}, "S4": {"Vzz_1e21_V_per_m2": -1.2, "asymmetry": 0.21, "isotope": "33S", "quadrupole_coupling_size_MHz": 2.01, "highest_NQR_line_MHz": 1.01}}}, "structure": {"cell": {"a": 7.459, "c": 12.28}, "sites": [["Cu", "6c", 0.1599, 0.8401, 0], ["Cu", "6c", 0.4962, 0.5038, 0.2494], ["W", "2b", "1/3", "2/3", 0.8773], ["Si", "2a", 0, 0, 0.246], ["S", "2a", 0, 0, 0.4205], ["S", "2b", "1/3", "2/3", 0.6939], ["S", "6c", 0.1581, 0.8419, 0.1864], ["S", "6c", 0.4982, 0.5018, 0.9377]], "relaxed_in": "r²SCAN", "starting_structure": "a guess, made by putting other elements into another crystal's structure, and relaxing or resizing it with learned potentials"}, "ground_state": {"method": "r²SCAN", "program": "dft", "energy_above_hull_meV_per_atom": 0, "magnetic_order": "none"}, "notes_on_the_results": {"notes": ["By Löwdin's projections, Cu1's d orbitals hold 9.74 electrons, and dxy + dx²−y² − (dxz + dyz)/2 − dz² is +0.08, with z along the axis of Vzz; Cu2's d orbitals hold 9.75 electrons, and dxy + dx²−y² − (dxz + dyz)/2 − dz² is −0.10, with z along the axis of Vzz. These counts move charge from anions to cations, so they compare only between sites with like neighbours, and to about 0.03 electron. A positive imbalance makes Vzz more positive, but uneven p orbitals, which aren't counted, often outweigh it.", "Where the asymmetry is near 1, Vzz's sign and axis say little."]}, "run_times": {"this_property": ["r²SCAN single point with electric field gradients (32 atoms, 75 k-points): 51 s on 4 vCPUs (AMD EPYC).", "r²SCAN single point (32 atoms, 75 k-points): 68 s on 4 vCPUs (AMD EPYC).", "Together these used 7.9 vCPU-minutes."]}}